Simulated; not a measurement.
{"material": "amorphous Al₆₁Li₂₀Sr₁₉ oxide", "nominal_atomic_percent": {"Al": 27.66, "Li": 9.07, "O": 54.65, "Sr": 8.62}, "how_its_cells_were_made": "The learned potential PET-MAD-S 1.6 cooled 6 melts of about 99 atoms (starting temperature 3300 to 4100 K) at 92 to 110 K/ps, with its pressure corrected to DFT's, to 45% of their starting temperature, and then to 300 K in a few ps. VASP, in r²SCAN+rVV10 without spin, then relaxed each glass's atoms and volume at 0 K. Springs kept the hot anions from pairing. So fast a quench leaves more disorder than a real glass has, and the composition may really crystallise or unmix.", "cell": "Number 2 of 6. One cell's values scatter about the glass's.", "atoms_in_the_cell": {"Al": 27, "Li": 9, "O": 53, "Sr": 8}, "structure": {"method": "A learned potential's quench, last relaxed in r²SCAN+rVV10 by our DFT code.", "cubic_cell_side_angstrom": 10.626, "positions_angstrom": {"Al": [[5.07, 8.63, 7.29], [3.1, 3.44, 5.66], [7.82, 1.62, 5.7], [4.13, 4.41, 2.51], [1.26, 1.16, 6.26], [0.77, 8.62, 7.62], [6.2, 9.14, 2.75], [7.12, 3.72, 2.0], [8.15, 9.45, 7.76], [9.2, 5.75, 3.81], [1.36, 0.42, 8.97], [5.1, 3.94, 8.28], [7.63, 3.2, 8.15], [3.78, 9.51, 9.87], [2.59, 4.66, 10.57], [6.69, 8.63, 10.49], [10.54, 1.58, 4.07], [3.37, 7.51, 1.97], [2.48, 2.42, 2.65], [0.01, 5.48, 9.17], [0.22, 4.14, 6.16], [6.44, 7.65, 5.39], [0.43, 7.0, 2.43], [8.06, 0.82, 2.63], [10.58, 2.71, 9.06], [7.33, 5.64, 9.88], [1.43, 7.81, 10.37]], "Li": [[1.14, 6.38, 5.0], [6.21, 10.42, 5.51], [3.34, 0.33, 7.48], [9.03, 8.49, 1.76], [4.42, 6.62, 9.92], [5.21, 1.54, 3.38], [6.24, 6.44, 1.51], [4.97, 1.5, 6.5], [4.26, 10.34, 1.7]], "O": [[1.54, 10.26, 7.2], [4.5, 8.72, 2.74], [4.05, 8.21, 8.66], [9.03, 5.91, 9.63], [6.82, 9.01, 4.39], [1.89, 4.64, 6.02], [9.33, 10.3, 2.36], [1.0, 6.87, 8.81], [2.95, 1.75, 6.07], [3.1, 0.39, 9.34], [0.26, 2.54, 5.47], [0.06, 5.33, 2.68], [0.46, 1.41, 10.24], [0.74, 2.16, 2.66], [6.41, 0.24, 2.42], [10.35, 4.34, 7.84], [5.57, 3.45, 2.71], [8.77, 1.41, 4.19], [6.01, 2.43, 8.43], [8.14, 4.5, 3.16], [4.46, 6.07, 2.21], [2.52, 6.38, 0.38], [6.96, 4.74, 0.64], [1.98, 7.54, 3.1], [7.12, 8.25, 1.54], [2.85, 8.77, 0.59], [7.75, 9.58, 9.45], [6.27, 7.02, 9.99], [8.05, 0.19, 6.66], [6.88, 8.31, 7.1], [8.8, 2.72, 9.32], [4.78, 7.46, 5.95], [3.89, 4.68, 9.33], [2.97, 3.66, 1.36], [10.01, 5.42, 5.34], [8.08, 3.16, 6.48], [0.91, 4.2, 10.05], [4.75, 10.18, 6.65], [9.63, 8.61, 7.31], [9.6, 7.46, 3.39], [5.34, 9.78, 10.61], [6.77, 4.82, 8.36], [7.96, 2.23, 1.59], [6.19, 1.67, 5.1], [1.49, 7.77, 6.23], [0.86, 1.84, 7.87], [0.99, 9.29, 9.37], [0.17, 7.89, 0.96], [0.75, 0.2, 4.74], [3.27, 0.91, 2.62], [4.49, 4.06, 6.62], [3.25, 3.58, 3.87], [7.49, 6.34, 5.02]], "Sr": [[3.02, 6.27, 7.29], [8.68, 6.31, 7.1], [10.01, 3.59, 1.3], [9.44, 9.31, 4.8], [6.84, 1.11, 10.32], [6.36, 4.2, 4.98], [0.9, 10.45, 1.38], [2.89, 9.3, 4.79]]}}, "density": {"method": "The volume that VASP's r²SCAN+rVV10 gave after the learned potential's quench.", "known_error": "It was 4% from the measured density (root mean square) in 45 oxide glasses and dense films.", "g_per_cm3": 3.24}, "thermal_conductivity": {"method": "Calculated by the harmonic theory of Allen and Feldman, in r²SCAN+rVV10 without spin, by our plane-wave PAW DFT code. That relaxed the cell's atoms again at its volume, to 0.003 eV/Å, and found its force constants by perturbation theory, at 500 eV and Γ. They were interpolated to 4×4×4 wavevectors, with the long-ranged forces of the Born charges. A mode's diffusivity sums its couplings to the others by the heat flux, and we gave that sum's delta function a Gaussian's standard deviation of 1.4 meV, which is four spacings of the lower half of the modes. The modes have Bose–Einstein statistics, and the structure is frozen at every temperature. Anharmonicity, the long free paths of sound waves, any electrons' heat and a film's interfaces are left out.", "known_error": "It usually reads low, and it failed its check on films. For about 55 bulk oxide glasses at room temperature, it gave a median 0.8 of the measured value, and 0.65 to 1.1 for eight in ten. About a quarter of those were measured as diffusivities, which we multiplied by our own heat capacities. For 19 oxide and nitride films the median was 0.8 too, but that range was 0.5 to 1.6, and it predicted the changes between one laboratory's films no better than assuming none. In–Zn and In–Ga–Zn oxides read 0.45 to 0.75, and no oxide of Hf or Zr could be checked. Other temperatures are nearly unchecked, and the cold values can be much lower still, as Si₃N₄'s was at 100 K.", "at_300_k_w_per_m_k": 1.02, "along_x_y_and_z_at_300_k_w_per_m_k": [1.06, 0.981, 1.02], "by_temperature_w_per_m_k": {"100 K": 0.44, "150 K": 0.659, "200 K": 0.821, "250 K": 0.937, "300 K": 1.02, "400 K": 1.13, "500 K": 1.19, "600 K": 1.23}}, "dielectric_response": {"method": "Perturbation theory in r²SCAN+rVV10 by our DFT code, on a shifted 2×2×2 mesh, with the ions' part from the harmonic modes at Γ. One soft mode can dominate that part in a cell.", "known_error": "These weren't themselves checked against measurements. In 356 oxide cells both constants were a median 2% above those of a method in VASP, whose static constant erred by about 25% against measured oxides. That one was 1.6 to 1.8 times too high for five of nine films with much La or Zr, and only 0.4 to 0.6 of the four highest measured constants, those of Nb₂O₅, SrTa₂O₆, LaLuO₃ and a bismuth borate.", "electronic_dielectric_constant": 2.76, "static_dielectric_constant": 9.03, "mean_born_charges_e": {"Al": 2.56, "Li": 1.01, "O": -1.84, "Sr": 2.4}}, "run_times": ["r²SCAN+rVV10 relaxation, perturbation theory with a field and Allen–Feldman sums in our DFT code (97 atoms): 404 s on 16 vCPUs (Intel Xeon)."]}